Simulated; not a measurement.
{"formula": "ZnSiO3", "space_group": "R-3", "property": "barrier to an ion's migration", "of": {"ion": "Zn", "charge": 2, "mechanism": "vacancy", "path": "the easiest that leads in all three directions"}, "method": {"name": "r²SCAN in a supercell, on paths from nudged elastic bands in the learned potential PET-MAD", "program": "The DFT code, with UPET 0.3.1 and ASE 3.30 for the paths", "known_error": "For doubly charged ions in crystals without moments we have compared only four barriers with measurements, which plain r²SCAN missed by 0.1 to 0.3 eV, three of them too low."}, "notes": ["The barrier is the least energy, above the lowest form of one isolated vacancy, at which the hops that were found join into one network in three directions. The energy to make the vacancy, its binding to other defects, and zero-point motion are left out.", "The supercell has 80 atoms and repeats every 9.5 Å, with the crystal's lattice held. The vacancy is made by removing Zn²⁺, against a uniform background charge, so no polaron goes with it.", "The potential's own figures and the size corrections come from structures that the learned potential PET-MAD relaxed and DFT didn't. The potential was trained on r²SCAN, and has no notion of charge.", "Each energy has its own size correction, for the strain between the defect and its periodic copies, which the potential finds in a cell of 320 atoms. By a sum over point charges, the charge's interaction with its copies makes the barrier too high by about 0.8 eV divided by the static permittivity, which wasn't calculated.", "The search follows a limited number of forms and hops, and can miss a lower path.", "Fixed settings of the search for hops, unless a run says otherwise: BFGS relaxes the defect's forms to 0.015 eV/Å or for 150 steps, whichever comes first. Each hop is first relaxed halfway along, in up to 5 of the roomiest ways past the atoms in between. Only hops that may bear on a barrier, and a few more, get a band, by one of those ways. Another way gets one only if its middle lies below that band's top, so a lower way can be missed. A band starts with 5 to 9 images between its ends, and has springs of 1 eV/Å² and the improved tangent. FIRE moves it to 0.3 eV/Å or for 25 steps, and then, with its top image climbing and looser limits for the others, to 0.04 eV/Å or for 80 steps. A band that passes a resting place is split there. A top image that hasn't settled is then moved on its own, by BFGS. A hop is given up if its ends relax to other places, if over 0.12 eV/Å is left on its top image, or if an atom jumps over 2.2 Å between images. In a larger cell BFGS relaxes each form and saddle to 0.01 eV/Å or for 110 steps, with a saddle kept from moving along its unstable mode, or along its band if none is found. It counts as lost there if its fastest atom's distance to one of its 4 nearest neighbours changes by over 0.3 Å. Any band still running 120 minutes into the search is stopped, and so is any relaxation at 180 minutes.", "Fixed settings of the denser bands in PET-MAD: up to 12 hops that still have no saddle, and may decide the easiest path or the barrier that was asked for, get such bands from two starts, and keep the lower. Those have 7 to 35 images between their ends, whatever number the run has set, and springs of 5 eV/Å². FIRE moves them whole for up to 250 steps, and only then do their top images climb, by BFGS. They are given up 220 minutes into the search, and in this potential the search's other two limits on time are 180 minutes longer than usual.", "Fixed settings of DFT's correction of a hop: it takes up to 10 quasi-Newton steps, which start from the potential's force constants and move no atom over 0.2 Å. They end once the next is predicted to change the energy by under 0.02 eV, or 0.06 after the last that is allowed, and that change is added. A saddle whose first forces reach 0.15 eV/Å (rms) is also tested by a step off it, if any step is left.", "The remaining notes are on the crystal's structure and ground state.", "The gap in r²SCAN is typically 20 to 30% too narrow, by our tests."], "caution": "Some of these results are doubtful; see the notes after them.", "structure": {"cell": {"a": 4.748, "c": 13.774}, "sites": [["Zn", "6c", 0, 0, 0.132], ["Si", "6c", 0, 0, 0.3397], ["O", "18f", 0.0091, 0.3816, 0.9281]], "relaxed_in": "r²SCAN", "starting_structure": "a calculated one from the Open Quantum Materials Database"}, "values": {"barrier_in_all_three_directions_eV": 0.4, "hops_calculated_in_DFT": [{"between": "the plain vacancy and the plain vacancy", "length_Å": 2.9, "saddle_above_the_lowest_form_eV": 0.4}], "energy_above_the_lowest_form_eV": {"the plain vacancy": 0.0, "the split vacancy": 0.03}, "neighbours_of_the_moving_ion": {"at_the_limiting_saddle": "2 O at 1.79 Å", "nearest_other_atom_there": "O at 2.21 Å", "nearest_O_there_had_they_not_moved": "1.58 Å", "nearest_O_when_it_is_on_its_lattice_site": "6 at 1.97 to 2.30 Å"}, "size_correction_in_the_barrier_eV": -0.04, "by_the_learned_potential_alone": {"barrier_in_all_three_directions_eV": 0.37, "energies_along_the_limiting_hop_without_size_correction_eV": [0.0, 0.09, 0.3, 0.41, 0.26, 0.08, 0.0], "limiting_hop_bows_by_Å": 0.2}}, "ground_state": {"method": "r²SCAN", "program": "dft", "energy_above_hull_meV_per_atom": 115, "magnetic_order": "none"}, "notes_on_the_results": {"notes": ["As the potential relaxes it, without DFT, the vacancy is lowest on a single site. It is 0.03 eV higher when split, with one Zn between two empty sites that lie 3.64 Å apart (that Zn has 6 O at 2.04 Å and 6 Si at 2.78 Å).", "For the vacancy, DFT's energy is that of a structure which the potential relaxed and DFT didn't, since DFT's forces on it were already small. The path also needs 1 other kind of hop, with a lower saddle, which this calculation left to the potential.", "On the potential's vacancy and saddle, r²SCAN found forces of 0.10 eV/Å (rms). Relaxing the saddle in r²SCAN moved atoms by up to 0.05 Å. That took 1 step for the saddle.", "Of 4 candidate hops, the potential has a finished band for each. With no correction for the cell's size, it has the limiting hop's top at 0.41 eV. The lowest hop that this calculation left to the potential is one from the plain vacancy to the split vacancy, of 1.81 Å along c, with its top at 0.25 eV.", "The easiest path takes 0.40 eV, by a calculation that rests partly on structures which only the potential relaxed.", "In the supercell the potential has 0.41 eV for the saddle that limits its own easiest path, and on the same structures, with no atom moved, a second potential, PET-OMat, has 0.51 eV.", "The remaining notes are on the crystal's structure and ground state.", "Another structure of this formula, a measured one (COD 2106565) in space group C2/c, lies 88 meV per atom below the crystal."]}, "run_times": {"this_property": ["The learned potential PET-MAD, relaxations and nudged elastic bands for a vacancy's hops, then single points of the smaller cell in PET-OMat (79 atoms, at least 4 paths, minima and saddles relaxed again with 319 atoms): 4.5 min on 16 vCPUs (Intel Xeon).", "The learned potential PET-MAD, finite-difference Hessian to precondition DFT's steps, 3 runs (79 atoms): 65 to 94 s each on 4 vCPUs (AMD EPYC), summing to 3.8 min.", "r²SCAN single point, 5 runs (79 atoms, 1 k-point, charged cell): 11 to 16 s each on 4 vCPUs (AMD EPYC), summing to 68 s.", "Together these used 93 vCPU-minutes."]}}